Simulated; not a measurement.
{"formula": "Sc5MgAg4", "space_group": "P4/mmm", "property": "plasma frequency and Fermi velocity", "method": {"name": "r²SCAN", "program": "The DFT code and BoltzTraP2 26.3.1", "known_error": "In our tests on 28 metals, its plasma frequencies missed the measured ones by 13% in the median and were mostly too high, most of all in the magnets Fe and FeSn, at 1.7 and 2.6 times the measured."}, "notes": ["BoltzTraP2 interpolated the bands from 275 irreducible k-points. The sums over the Fermi surface are at 300 K, without spin–orbit coupling. The plasma frequency is Drude's, unscreened. All electrons are taken to have one mean free path λ, which isn't calculated. Correlations that make electrons heavier are left out."], "structure": {"cell": {"a": 3.439, "c": 17.408}, "sites": [["Sc", "1a", 0, 0, 0], ["Sc", "2g", 0, 0, 0.1944], ["Sc", "2g", 0, 0, 0.3879], ["Mg", "1d", 0.5, 0.5, 0.5], ["Ag", "2h", 0.5, 0.5, 0.097], ["Ag", "2h", 0.5, 0.5, 0.2944]], "relaxed_in": "r²SCAN", "starting_structure": "a calculated one from the Alexandria database"}, "values": {"plasma_frequency_eV": 4.46, "rms_fermi_velocity_1e5_m_per_s": 4.48, "resistivity_times_mean_free_path_1e-16_ohm_m2": 11.6, "lowest_plasma_frequency_eV": 4.0, "highest_plasma_frequency_eV": 4.67, "resistivity_times_mean_free_path_along_best_axis_1e-16_ohm_m2": 10.8, "resistivity_times_mean_free_path_along_worst_axis_1e-16_ohm_m2": 13.7}, "ground_state": {"method": "r²SCAN", "program": "dft", "energy_above_hull_meV_per_atom": 6, "magnetic_order": "none"}, "notes_on_the_results": {"notes": ["The plasma frequency is 4.67 eV in the ab plane and 4.00 along c, with a root mean square of 4.46. On their own k-mesh, these sums have 0.78 states per eV and atom at the Fermi level.", "The resistivity times λ is 10.8 × 10⁻¹⁶ Ω m² in the ab plane and 13.7 along c, with a harmonic mean of 11.6."]}, "run_times": {"this_property": ["r²SCAN single point with band energies (10 atoms, 256 k-points, bands at 56 k-points): 18 s on 4 vCPUs (AMD EPYC).", "r²SCAN single point with band energies, 4 runs (10 atoms, 256 k-points): from 11 s (bands at 126 k-points) to 18 s (bands at 320 k-points) on 16 vCPUs (AMD EPYC), summing to 56 s.", "BoltzTraP2, band interpolation and Boltzmann transport, 3 runs (10 atoms, 10 bands): from 6 s (56 irreducible k-points) to 6 s (275 irreducible k-points) on 4 vCPUs (AMD EPYC), summing to 18 s.", "Together these used 17 vCPU-minutes."]}}